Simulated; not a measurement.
{"material": "amorphous Zr₉₃Nb₇ oxide", "family": "optical oxide films and glasses", "design": {"base": "Zr", "second": "Nb", "second_percent": 7, "third": null, "third_percent": 0, "fourth": null, "fourth_percent": 0}, "nominal_atomic_percent": {"Nb": 2.31, "O": 67.05, "Zr": 30.64}, "method": "One cell of this glass, which learned potentials quenched from the melt and DFT then relaxed. One cell's values scatter about the glass's. Springs kept the hot anions from pairing. So fast a quench leaves more disorder than a real glass has, and the composition may really crystallise or unmix. VASP then calculated the cells in r²SCAN+rVV10 at one k-point, without spin. A cell counts as relaxed if no force is over 0.15 eV/Å. A learned potential proposes how the ions follow a strain or a field, and directions in which it slides are pinned. That can leave one cell's modulus a fifth too high. The moduli are Voigt's averages, an upper bound. Neighbours are counted within 1.32 times the cation's usual distance to its three nearest anions, and their means are over the cations. The mean bond length averages each kind of bond's median. The formation energy is from the elements' crystals and molecules, whose runs had their own cutoff and k-meshes, with no correction. The electrons' responses are plain r²SCAN's. The spectrum is of independent electrons on a finer mesh, with the empty bands raised by HSE06's shift. Tauc's line is fitted where α is 30,000 to 200,000 per cm, and no gap is given where it ends well below the cells' lowest transitions. The index is at 633 nm, from ε∞ in a finite field, with that spectrum's dispersion.", "check_against_measurements": {"summary": "Against measurements on dense films and bulk glasses of oxides and oxynitrides, this method's mean error, and its root-mean-square error in a change, were: density 1% low and 5% (45 cases); Young's modulus 18% low and 21% (29 cases); index 1% high and 3% (34 cases); dielectric constant κ 3% low and 37% (76 cases); Tauc gap 13% low and 23% (31 cases, and 1 with no value). Over amorphous materials of all sorts, they were 1% high and 2% for 50 bond lengths, and 1% high and 13% for 53 coordination numbers. No formation energy or thermal conductivity was compared.", "properties": {"density": {"bar": "met", "least_change_taken_as_resolved": "12%"}, "Young's modulus": {"bar": "missed, with an error in a change of 21% (23% among films), against a bar of 11% and 64% for predicting no change", "least_change_taken_as_resolved": "26%"}, "refractive index": {"bar": "missed, with an error in a change of 4.1% among films, against a bar of 3.5% and 19% for predicting no change", "least_change_taken_as_resolved": "7%"}, "dielectric constant κ": {"bar": "missed, with an error in a change of 37% (45% among films), against a bar of 15% and 90% for predicting no change", "least_change_taken_as_resolved": "57%"}, "Tauc gap": {"bar": "missed, with an error in a change of 23%, against a bar of 9% and 39% for predicting no change", "least_change_taken_as_resolved": "26%"}, "mean bond length": {"bar": "missed, with an error in a change of 2.7% among films, against a bar of 2% and 22% for predicting no change", "least_change_taken_as_resolved": "4%"}, "mean coordination number": {"bar": "missed, with an error in a change of 13% (15% among films), against a bar of 10% and 69% for predicting no change", "least_change_taken_as_resolved": "17%"}}}, "known_limit": "In the comparison with measurements, five of nine films with much La or Zr had a calculated κ of 1.6 to 1.8 times the measured one, though two of LaLuO₃ had a third too little. So a rise in κ that comes from adding either may not be real.", "atoms_in_the_cell": {"Nb": 2, "O": 67, "Zr": 31}, "density_g_per_cm3": 5.313, "youngs_modulus_gpa": 130.751, "mean_coordination": 6.364, "mean_bond_length_angstrom": 2.108, "formation_energy_ev_per_atom": -3.587, "bulk_modulus_gpa": 125.285, "shear_modulus_gpa": 49.3, "failures": [], "structure_from_the_learned_potential": {"cubic_cell_side_angstrom": 10.862, "positions_angstrom": {"Nb": [[10.629, 10.07, 1.193], [1.93, 3.499, 5.296]], "O": [[3.466, 9.023, 3.276], [2.618, 5.652, 8.914], [10.861, 5.893, 9.674], [8.031, 7.371, 6.96], [6.759, 5.324, 5.134], [10.544, 7.536, 4.341], [9.407, 5.457, 0.972], [5.757, 8.677, 4.477], [8.268, 5.383, 9.362], [9.485, 0.244, 2.314], [3.838, 10.398, 5.575], [5.18, 8.055, 6.909], [1.152, 9.206, 2.174], [9.225, 4.864, 6.473], [5.595, 4.506, 10.252], [10.829, 0.217, 4.529], [6.496, 10.476, 0.739], [9.734, 5.009, 3.949], [1.517, 1.823, 7.415], [6.431, 2.873, 4.505], [10.626, 3.139, 8.711], [3.302, 3.695, 6.614], [2.418, 1.581, 5.041], [2.726, 7.618, 7.247], [8.587, 9.554, 5.045], [8.814, 2.442, 3.453], [6.307, 4.762, 2.405], [7.27, 10.29, 7.43], [1.72, 5.332, 4.619], [3.64, 2.603, 8.774], [8.783, 1.229, 8.626], [1.594, 3.611, 10.511], [6.049, 8.243, 2.057], [9.798, 8.26, 1.152], [0.879, 10.797, 10.698], [10.802, 2.784, 1.317], [5.493, 5.337, 7.484], [1.512, 6.332, 2.094], [3.345, 1.242, 0.167], [8.565, 1.595, 5.93], [7.264, 6.752, 0.446], [7.958, 7.032, 3.331], [7.182, 3.494, 6.965], [0.083, 7.496, 6.889], [6.268, 1.591, 9.434], [7.792, 8.535, 9.583], [5.226, 1.831, 6.621], [1.723, 9.147, 5.164], [6.569, 0.481, 3.418], [3.361, 10.534, 8.404], [10.36, 8.45, 9.277], [4.054, 9.464, 0.786], [0.026, 2.839, 5.303], [9.129, 10.627, 10.669], [1.269, 0.821, 2.331], [4.015, 3.736, 4.202], [8.448, 3.092, 0.044], [2.069, 8.248, 10.324], [4.126, 6.529, 1.896], [4.163, 6.454, 4.456], [3.995, 0.861, 2.901], [6.204, 2.337, 1.123], [1.038, 4.601, 6.836], [3.772, 3.526, 1.547], [1.641, 3.333, 3.171], [10.414, 10.489, 7.271], [4.87, 7.738, 9.753]], "Zr": [[2.655, 7.902, 1.484], [2.806, 10.278, 10.235], [7.588, 5.505, 7.518], [10.316, 3.974, 10.578], [2.268, 10.697, 3.899], [9.161, 7.061, 10.316], [10.78, 2.106, 3.281], [7.642, 1.188, 0.036], [7.162, 4.716, 0.566], [5.977, 6.597, 3.313], [8.393, 0.464, 4.12], [6.928, 8.746, 6.15], [1.153, 7.243, 8.687], [9.048, 9.946, 8.754], [8.269, 3.828, 4.912], [3.403, 1.021, 6.929], [2.061, 2.399, 1.225], [7.042, 1.505, 7.483], [4.758, 2.733, 10.39], [5.248, 2.498, 2.928], [9.701, 6.678, 2.703], [6.226, 8.495, 0.063], [10.648, 9.21, 5.568], [4.255, 6.707, 8.261], [5.275, 3.924, 5.914], [3.719, 8.314, 5.441], [10.796, 5.878, 5.628], [10.371, 1.75, 7.2], [5.252, 9.98, 2.638], [1.931, 3.711, 8.484], [3.001, 5.209, 2.943]]}}, "structure_relaxed_by_dft": {"cubic_cell_side_angstrom": 10.849, "positions_angstrom": {"Nb": [[10.627, 10.084, 1.192], [1.926, 3.451, 5.33]], "O": [[3.461, 8.968, 3.276], [2.631, 5.649, 8.933], [10.846, 5.888, 9.655], [8.036, 7.382, 7.001], [6.779, 5.356, 5.132], [10.553, 7.536, 4.338], [9.388, 5.457, 0.963], [5.762, 8.644, 4.464], [8.284, 5.352, 9.359], [9.443, 0.242, 2.306], [3.867, 10.37, 5.541], [5.169, 8.027, 6.889], [1.156, 9.2, 2.197], [9.218, 4.85, 6.471], [5.584, 4.502, 10.222], [10.775, 0.238, 4.525], [6.508, 10.469, 0.784], [9.748, 4.992, 3.935], [1.528, 1.953, 7.24], [6.424, 2.9, 4.499], [10.636, 3.089, 8.716], [3.304, 3.754, 6.622], [2.42, 1.556, 4.979], [2.712, 7.574, 7.215], [8.573, 9.534, 5.055], [8.784, 2.442, 3.442], [6.297, 4.745, 2.409], [7.259, 10.291, 7.408], [1.718, 5.284, 4.637], [3.608, 2.579, 8.757], [8.739, 1.224, 8.643], [1.594, 3.64, 10.523], [6.041, 8.21, 2.058], [9.814, 8.253, 1.142], [0.903, 10.769, 10.675], [10.768, 2.772, 1.311], [5.502, 5.339, 7.474], [1.482, 6.323, 2.135], [3.329, 1.224, 0.16], [8.547, 1.606, 5.927], [7.238, 6.736, 0.418], [7.995, 7.011, 3.283], [7.161, 3.496, 6.952], [0.064, 7.507, 6.879], [6.227, 1.575, 9.428], [7.788, 8.56, 9.598], [5.202, 1.841, 6.603], [1.725, 9.167, 5.175], [6.545, 0.503, 3.451], [3.281, 10.526, 8.36], [10.358, 8.45, 9.264], [4.076, 9.432, 0.804], [10.849, 2.871, 5.291], [9.158, 10.626, 10.663], [1.22, 0.808, 2.296], [3.989, 3.682, 4.209], [8.436, 3.087, 0.039], [2.074, 8.218, 10.323], [4.096, 6.496, 1.894], [4.178, 6.396, 4.473], [3.983, 0.831, 2.874], [6.206, 2.348, 1.113], [1.021, 4.641, 6.871], [3.779, 3.497, 1.544], [1.639, 3.316, 3.162], [10.418, 10.512, 7.271], [4.854, 7.797, 9.705]], "Zr": [[2.649, 7.877, 1.498], [2.83, 10.241, 10.222], [7.592, 5.496, 7.518], [10.299, 3.973, 10.556], [2.263, 10.662, 3.851], [9.146, 7.065, 10.311], [10.753, 2.125, 3.271], [7.641, 1.186, 0.034], [7.15, 4.701, 0.56], [6.013, 6.578, 3.324], [8.396, 0.46, 4.116], [6.914, 8.732, 6.154], [1.148, 7.237, 8.672], [9.041, 9.938, 8.742], [8.262, 3.828, 4.899], [3.392, 1.008, 6.882], [2.045, 2.396, 1.22], [7.009, 1.513, 7.487], [4.733, 2.726, 10.379], [5.246, 2.473, 2.927], [9.763, 6.655, 2.686], [6.203, 8.499, 0.079], [10.632, 9.195, 5.568], [4.253, 6.694, 8.258], [5.261, 3.957, 5.899], [3.704, 8.282, 5.425], [10.793, 5.862, 5.63], [10.337, 1.761, 7.169], [5.264, 9.949, 2.675], [1.935, 3.74, 8.488], [3.0, 5.173, 2.959]]}}, "run_times": ["melt and quench on the learned potential PET-MAD-S 1.6 (with VASP's single points, to correct its pressure), 6 runs (97 to 101 atoms): 8,192 to 9,155 s each on 4 vCPUs (AMD EPYC).", "r²SCAN+rVV10 relaxation in VASP, 6 runs (97 to 101 atoms): 340 to 525 s each on 16 vCPUs (AMD EPYC).", "r²SCAN response to a field in VASP, 4 runs (97 to 100 atoms): 1,529 to 2,640 s each on 16 vCPUs (AMD EPYC).", "r²SCAN+rVV10 force constants in VASP, 4 runs (97 to 100 atoms): 465 to 1,065 s each on 16 vCPUs (AMD EPYC, Intel Xeon).", "r²SCAN+rVV10 elastic constants in VASP, 6 runs (97 to 101 atoms): 803 to 1,331 s each on 16 vCPUs (AMD EPYC, Intel Xeon).", "HSE06 levels in VASP, 4 runs (97 to 100 atoms): 183 to 360 s each on 16 vCPUs (AMD EPYC, Intel Xeon).", "r²SCAN optical spectrum in VASP, 4 runs (97 to 100 atoms): 778 to 1,166 s each on 16 vCPUs (AMD EPYC)."]}